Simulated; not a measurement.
{"formula": "K3PbPu3Se8", "space_group": "R-3m", "property": "band gap", "method": {"name": "HSE06, without phonons or spin–orbit coupling", "program": "dft", "known_error": "We have no test on such magnets, and in our tests on four magnetic dioxides of actinides HSE06 missed the measured gap by 0.3 eV on average."}, "notes": ["The least direct gap is taken within one spin.", "Spin–orbit coupling, which is left out, may narrow or close this gap.", "In our tests on 186 insulators with lead, it took 0.3 eV off the gap in the median, and up to 1.4.", "HSE06 with spin–orbit coupling isn't set up here for magnets.", "Coordinates of k are in the reciprocal axes of the conventional cell.", "The remaining notes are on the crystal's structure and ground state.", "A partly filled 5f shell has several states in r²SCAN, and a calculation can end in one that is up to 0.1 eV per atom above the lowest, with another gap and another ranking of the magnetic orders.", "r²SCAN puts the filled 5f levels of plutonium too high and the empty ones too low, which can close a gap, and then makes its magnetic order unreliable.", "r²SCAN+rVV10 can give a metal moments that are too large, or that the real one lacks, and can choose the wrong order."], "caution": "The crystal's structure or ground state is in some doubt; see the notes after the results.", "structure": {"cell": {"a": 8.501, "c": 22.371}, "sites": [["K", "9d", 0.5, 0, 0.5], ["Pb", "3a", 0, 0, 0], ["Pu", "9e", 0.5, 0, 0], ["Se", "6c", 0, 0, 0.2641], ["Se", "18h", 0.1558, 0.8442, 0.5968]], "relaxed_in": "r²SCAN+rVV10", "starting_structure": "a calculated one from the Alexandria database"}, "values": {"band_gap_eV": 0.18, "gap_type": "indirect, but nearly direct", "valence_top_at": "zone-boundary point k = (0, 0.5, 1)", "conduction_bottom_at": "zone-boundary point k = (0.5, 0, 0.5)", "least_direct_gap_eV": 0.2, "least_direct_gap_at": "zone-boundary point k = (0, 0.5, 1)", "band_gap_with_spin_orbit_eV": null}, "ground_state": {"method": "r²SCAN+rVV10", "program": "dft", "energy_above_hull_meV_per_atom": 36, "band_gap_eV": 0.0, "band_gap_with_spin_orbit_eV": 0.0, "magnetic_order": "ferromagnetic", "kind_of_order_is_decided_in_this_method": false}, "notes_on_the_results": {"notes": ["Both edges belong to the majority spin.", "The remaining notes are on the crystal's structure and ground state.", "The ground state's moments on plutonium are the spins alone, without the orbital moments that spin–orbit coupling brings. The real moments on plutonium, and their order, may be quite different, or they may vanish.", "The magnetic order is undecided, since an order that lay near or below parallel spins in rougher runs has no final run on this structure.", "Spin–orbit coupling takes the ground state's density of states at the Fermi level from 0.59 to 0.86 per eV per atom. So large a change may come from a sharp peak, and is then unreliable."]}, "run_times": {"this_property": ["HSE06 single point with band energies, 3 runs (15 atoms, 36 k-points, spin-polarised): from 36 min to 74 min (both of those: bands at 5 k-points) on 32 vCPUs (Intel Xeon), summing to 2.9 h.", "PBEsol+U single point, 2 runs (15 atoms, 6 k-points, spin-polarised): 20 to 84 s each on 4 vCPUs (Intel Xeon).", "PBEsol+U search for the lowest filling of the orbitals (15 atoms, 6 k-points, spin-polarised, light settings): 5.2 min on 4 vCPUs (Intel Xeon).", "Together these used 94 vCPU-hours."]}}